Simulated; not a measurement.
{"formula": "BaV2O6", "space_group": "C222", "property": "vacancy", "of": {"defect": "O vacancy", "charge": 0}, "method": {"name": "r²SCAN supercell, relaxed in a fixed cell", "program": "dft", "known_error": "In 25 pure metals the vacancy's energy was 0.3 eV from the measured one on average and up to 1.1 eV off, and O's in twelve oxides 0.8 eV and up to 1.9; no alloy or metallic compound was checked, and of magnetic compounds only two oxides, whose O vacancies were 0.3 and 0.9 eV too high."}, "notes": ["Only the neutral defect was calculated, though in a crystal with a gap a charged one may cost less.", "An element's sites are numbered in the order in which the structure lists them.", "The remaining notes are on the crystal's structure and ground state.", "In our tests on thirteen oxides of pentavalent V, the gap in r²SCAN was from 13% narrower than the measured one to 30% wider, and more often wider."], "caution": "The crystal's structure or ground state is in some doubt; see the notes after the results.", "structure": {"cell": {"a": 8.479, "b": 12.665, "c": 7.929}, "sites": [["Ba", "2a", 0, 0, 0], ["Ba", "4h", 0, 0.1638, 0.5], ["V", "4k", 0.25, 0.25, 0.9345], ["V", "8l", 0.176, 0.4265, 0.2599], ["O", "4j", 0, 0.5, 0.2469], ["O", "8l", 0.094, 0.2257, 0.8178], ["O", "8l", 0.1671, 0.0009, 0.7005], ["O", "8l", 0.1686, 0.3401, 0.4122], ["O", "8l", 0.2242, 0.3668, 0.0613]], "relaxed_in": "r²SCAN", "starting_structure": "a calculated one from the Materials Project"}, "values": {"formation_energy_with_its_atom_put_in_its_element_eV": null, "element_as": null, "change_of_net_moment_muB": null}, "ground_state": {"method": "r²SCAN", "program": "dft", "energy_above_hull_meV_per_atom": 0, "magnetic_order": "none"}, "notes_on_the_results": {"notes": ["Its energy isn't settled. It moves atoms over 5.0 Å away by up to 0.5 Å, so the whole supercell is changing its structure. In a supercell of 81 atoms that repeats every 11.0 Å, the calculation gave 3.27 eV for the vacancy on O3, against O₂ molecules. The cell's net moment changed by 2.00 μB. A lone vacancy's energy in this crystal may be very different, so nothing here counts as a value. A learned potential (PET-OMat) gave DFT its first guess.", "The remaining notes are on the crystal's structure and ground state.", "Only estimates put some other structures of this formula higher, so one may still be lower. They rest partly on a stored DFT result in the DFT code's r²SCAN+rVV10, shifted by a fit to the scale of the DFT code's r²SCAN, and partly on a structure that a learned potential relaxed, and DFT didn't."]}, "run_times": {"this_property": ["The learned potential PET-OMat, relaxations of a supercell with a vacancy (80 atoms, 5 defect positions): 6.2 min on 16 vCPUs (AMD EPYC).", "r²SCAN relaxation in a fixed cell, 17 runs (9 k-points): from 3.9 min (81 atoms, 5 steps) to 60 min (80 atoms, spin-polarised, 21 steps) on 16 vCPUs, summing to 5.7 h.", "r²SCAN single point, 27 runs: from 1.9 min to 30 min (both of those: 80 atoms, 9 k-points, spin-polarised) on 16 vCPUs, summing to 2.9 h.", "r²SCAN single point, 2 runs (27 atoms): 40 s (27 k-points) and 70 s (54 k-points) on 4 vCPUs (Intel Xeon).", "Together these used 139 vCPU-hours.", "Its runs, timed or not, include those on the perfect crystal, but not any shared ones behind its element's energy."]}}